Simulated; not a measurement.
{"formula": "CdMn2Br6", "space_group": "P-31m", "property": "relaxed structure and formation energy", "method": {"name": "r²SCAN+U+rVV10 (U = 1.7 eV on Mn)", "program": "dft", "known_error": "On oxides and halides with a U in our tests, it missed measured formation enthalpies by 0.03 eV per atom and volumes by 2% on average. Its competing phases and elements may have used any of our builds. Put on one zero, their energies agreed within 0.13 meV per atom in nine of ten, but about one magnetic run in fifty ended in another state."}, "notes": ["A learned potential took the relaxation's first steps, and DFT finished it. No distortion of lower symmetry was looked for, except any that an order of spins or orbitals brings, so the crystal may be unstable against one.", "The hull is built from a list of measured and predicted phases of these elements, in the same method. Most of those were relaxed by a learned potential and then loosely by DFT, which in a few left the potential's cell as it was.", "The energies of the metals with a U, and of O₂, F₂ and Cl₂, each have a shift that is fitted to measured formation enthalpies.", "The formation energy is relative to hcp Cd, Mn's fitted energy and solid Br₂.", "Its gap is called direct or indirect in the zone of the magnetic cell, which is twice as large as the crystal's primitive cell and folds its bands.", "In our tests on five chlorides and bromides, the gap in r²SCAN with a U was up to 1.5 eV too narrow.", "r²SCAN+U+rVV10 can choose the wrong magnetic order, or give one to a crystal that really has none."], "values": {"formation_energy_eV_per_atom": -1.187, "energy_above_hull_meV_per_atom": 2, "band_gap_eV": 3.41, "gap_is_direct": true, "least_direct_gap_eV": 3.41, "density_g_per_cm3": 4.7, "volume_Å3_per_atom": 27.53, "magnetic_order": "antiferromagnetic", "kind_of_order_is_decided_in_this_method": true, "net_moment_μB_per_formula_unit": 0.0, "dimensions_of_bonding": 2, "is_polar": false, "nearest_neighbours_Å": {"Mn–Br": 2.7, "Cd–Br": 2.77}, "neighbours": {"Cd": "6 Br at 2.77 Å [CdBr₆ octahedron]", "Mn": "6 Br at 2.70 Å [MnBr₆ octahedron]", "Br": "2 Mn at 2.70 Å and 1 Cd at 2.77 Å"}, "shortest_distances_of_other_pairs_Å": {"Cd–Mn": 3.9, "Mn–Mn": 3.9}, "lowest_mixture_of_other_formulas": [{"formula": "MnBr2", "space_group": "P-3m1", "share_of_atoms": 0.667, "formation_energy_eV_per_atom": -1.259, "structure_is_from": "the Materials Project"}, {"formula": "CdBr2", "space_group": "P6_3mc", "share_of_atoms": 0.333, "formation_energy_eV_per_atom": -1.048, "structure_is_from": "the Materials Project"}], "energy_above_that_mixture_meV_per_atom": 2}, "structure": {"cell": {"a": 6.758, "c": 6.264}, "sites": [["Cd", "1a", 0, 0, 0], ["Mn", "2c", "1/3", "2/3", 0], ["Br", "6k", 0.3418, 0, 0.2449]], "relaxed_in": "r²SCAN+U+rVV10 (U = 1.7 eV on Mn)", "before_relaxation": {"source": "a calculated one, made by putting other elements into a structure from the Materials Project or the Crystallography Open Database and relaxing it with the learned potential PET-OMat", "space_group": "P-31m", "cell": {"a": 6.842, "c": 7.058}, "sites": [["Cd", "1a", 0, 0, 0], ["Mn", "2c", "1/3", "2/3", 0], ["Br", "6k", 0.3452, 0, 0.2162]]}}, "notes_on_the_results": {"notes": ["Through its 6 Br, Cd shares edges with 6 Mn. Through its 6 Br, Mn shares edges with 3 Cd and 3 Mn.", "The strongest bonds, judged by their lengths, form layers, and the shortest contact between those is Br–Br at 3.84 Å.", "Another structure of this formula, one from Alexandria in space group C2/m, is level with the crystal, and has nearly the same volume.", "Occupations of the d shells' natural orbitals, out of 1 for each spin, with U = 1.7 eV on Mn: Mn, majority 1.00 × 5 and minority 0.10 × 2, 0.02 × 3."]}, "run_times": {"relaxation_and_ground_state": ["r²SCAN+U+rVV10 single point, 10 runs (spin-polarised): from 8 s (9 atoms, 81 k-points, light settings) to 13 s (18 atoms, 18 k-points, light settings) on 4 vCPUs (AMD EPYC), summing to 99 s.", "r²SCAN+U+rVV10 single point, 8 runs (spin-polarised, light settings): from 7 s (18 atoms, 32 k-points) to 17 s (18 atoms, 48 k-points) on 16 vCPUs (AMD EPYC), summing to 79 s.", "r²SCAN+U+rVV10 relaxation, 4 runs (spin-polarised): from 7 s (9 atoms, 4×4×4 k-mesh, 2 steps) to 13 s (9 atoms, 4×4×4 k-mesh, 7 steps) on 16 vCPUs (AMD EPYC), summing to 37 s.", "r²SCAN+U+rVV10 single point with band energies, 2 runs (18 atoms, 75 k-points, spin-polarised): 7 s (bands at 4 k-points) and 11 s (bands at 24 k-points) on 16 vCPUs (AMD EPYC).", "Together these used 42 vCPU-minutes."]}}